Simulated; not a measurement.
{"formula": "Pu3PbH", "space_group": "Pm-3m", "property": "plasma frequency and Fermi velocity", "method": {"name": "r²SCAN", "program": "The DFT code and BoltzTraP2 26.3.1", "known_error": "In our tests on 28 metals, its plasma frequencies missed the measured ones by 13% in the median and were mostly too high, most of all in the magnets Fe and FeSn, at 1.7 and 2.6 times the measured."}, "notes": ["BoltzTraP2 interpolated the bands from 85 irreducible k-points. The sums over the Fermi surface are at 300 K, without spin–orbit coupling. The plasma frequency is Drude's, unscreened. All electrons are taken to have one mean free path λ, which isn't calculated. Correlations that make electrons heavier are left out.", "In reality an actinide's 5f bands are much changed by spin–orbit coupling and by correlation, which are left out, so these figures are only a rough guide wherever those bands reach the Fermi level.", "These are the figures of the magnetic order that is given, and can change much with that order.", "The remaining notes are on the crystal's structure and ground state.", "A partly filled 5f shell has several states in r²SCAN, and a calculation can end in one that is up to 0.1 eV per atom above the lowest, with another gap and another ranking of the magnetic orders. In our tests, r²SCAN's volumes for metals with moments on plutonium ran from 6% too small to 10% too large.", "The ground state's moments on plutonium are the spins alone, without the orbital moments that spin–orbit coupling brings. The real moments on plutonium, and their order, may be quite different, and in many such metals they vanish.", "DFT can miss strong correlation in the 5f bands of plutonium, so the real states at the Fermi level may be quite different.", "r²SCAN can give a metal moments that are too large, or that the real one lacks, and can choose the wrong order."], "caution": "The crystal's structure or ground state is in some doubt; see the notes after the results.", "structure": {"cell": {"a": 4.879}, "sites": [["Pu", "3c", 0, 0.5, 0.5], ["Pb", "1a", 0, 0, 0], ["H", "1b", 0.5, 0.5, 0.5]], "relaxed_in": "r²SCAN", "starting_structure": "a calculated one from the Alexandria database"}, "values": {"plasma_frequency_eV": 1.61, "rms_fermi_velocity_1e5_m_per_s": 0.85, "resistivity_times_mean_free_path_1e-16_ohm_m2": 29.8, "spin_polarisation_of_current_percent": -48}, "ground_state": {"method": "r²SCAN", "program": "dft", "energy_above_hull_meV_per_atom": 0, "magnetic_order": "ferromagnetic"}, "notes_on_the_results": {"notes": ["The mean plasma frequency is 0.82 eV for the majority spin and 1.38 eV for the minority spin, which add in squares. In these sums the two spins have 3.15 and 0.06 states per eV and atom, with root-mean-square velocities of 0.44 and 5.38 × 10⁵ m/s. With one relaxation time, the current's spin polarisation is 48%, in favour of the minority spin.", "The remaining notes are on the crystal's structure and ground state.", "Spin–orbit coupling takes the ground state's density of states at the Fermi level from 2.42 to 1.05 per eV per atom. So large a change may come from a sharp peak, and is then unreliable."]}, "run_times": {"this_property": ["r²SCAN single point with band energies, 2 runs (5 atoms, 686 k-points, spin-polarised): 48 s (bands at 40 k-points) and 54 s (bands at 85 k-points) on 4 vCPUs (Intel Xeon).", "r²SCAN single point with band energies (5 atoms, 686 k-points, bands at 320 k-points, spin-polarised): 19 s on 16 vCPUs (Intel Xeon).", "BoltzTraP2, band interpolation and Boltzmann transport, 2 runs (5 atoms, 14 bands): 9 s (40 irreducible k-points) and 9 s (85 irreducible k-points) on 4 vCPUs (AMD EPYC).", "Together these used 13 vCPU-minutes."]}}